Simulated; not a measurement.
{"formula": "Ba3Sn5", "space_group": "Cmcm", "property": "Bader charges", "method": {"name": "r²SCAN, with Bader's analysis of the density", "program": "our DFT code", "known_error": "In our tests on over 100 crystals, our DFT code's and VASP's mean charges of an element differed by 0.01 e in the median, and by about 0.3 e at most, in perchlorates, where our DFT code's match a calculation with all the electrons."}, "notes": ["Sites are numbered by element in the order of the structure's list, and are given only where an element's atoms differ by 0.05 e or more.", "A Bader charge is not an oxidation state: in a salt it's usually smaller, and in an alloy it also counts how the atoms share the space.", "Our own script averages the atoms' charges, and gives any maximum of the density on a bond between two like atoms of a non-metal or metalloid to those atoms.", "Electrons between the atoms, as in an electride, count as an atom's unless the density has a maximum there.", "The values leave out spin–orbit coupling."], "structure": {"cell": {"a": 11.116, "b": 9.123, "c": 11.231}, "sites": [["Ba", "4c", 0, 0.1506, 0.25], ["Ba", "8e", 0.2946, 0, 0], ["Sn", "4c", 0, 0.5542, 0.25], ["Sn", "8f", 0, 0.194, 0.5618], ["Sn", "8g", 0.1906, 0.7876, 0.25]], "relaxed_in": "r²SCAN", "starting_structure": "a measured one from the Crystallography Open Database"}, "values": {"mean_charges_e": {"Ba": 1.21, "Sn": -0.73}, "charges_of_unlike_sites_e": {"Sn1": -0.61, "Sn2": -0.74, "Sn3": -0.77}, "mean_basin_volumes_Å3": {"Ba": 30.4, "Sn": 38.7}}, "ground_state": {"method": "r²SCAN", "program": "our DFT code", "energy_above_hull_meV_per_atom": 11, "magnetic_order": "none"}, "run_times": {"this_property": ["Our DFT code, r²SCAN single point with Bader charges (16 atoms, 192 k-points): 22 s on 16 vCPUs (AMD EPYC)."]}}